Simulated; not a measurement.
{"formula": "Mn3O4F2", "space_group": "C2/m", "property": "effective masses", "method": {"name": "r²SCAN+U without spin–orbit coupling or phonons, as the bare bands' conductivity masses, averaged over each edge's carriers at 300 K", "program": "The DFT code and BoltzTraP2 26.3.1"}, "notes": ["A carrier's mass is the harmonic mean over directions.", "The distance to the next band is the least at one k-point, among the states within 0.1 eV of the edge.", "A density-of-states mass is that of one band with both spins which would hold as many carriers.", "The moments are held in their order, which a real crystal may have lost at 300 K. Another order, even of nearly the same energy, can halve or double a heavy mass.", "These masses can depend strongly on the U, and with the same U two codes differed by a quarter in one of our tests. Real carriers in such a crystal may hop as small polarons, which are left out.", "Coordinates of k are in the reciprocal axes of the conventional cell.", "The remaining notes are on the crystal's structure and ground state.", "In our tests on oxides, the gap in r²SCAN with a U missed measured ones by 0.5 eV on average, and was about as often too wide as too narrow.", "r²SCAN+U can choose the wrong magnetic order, or give one to a crystal that really has none."], "caution": "Some of these results are doubtful; see the notes after them.", "structure": {"cell": {"a": 6.67, "b": 6.202, "c": 8.919, "beta": 90.74}, "sites": [["Mn", "2a", 0, 0, 0], ["Mn", "2d", 0, 0.5, 0.5], ["Mn", "4i", 0.0091, 0, 0.6762], ["Mn", "4i", 0.4765, 0, 0.8341], ["O", "4g", 0, 0.3073, 0], ["O", "4i", 0.1905, 0, 0.8386], ["O", "8j", 0.0134, 0.3054, 0.3296], ["F", "4i", 0.1862, 0, 0.4866], ["F", "4i", 0.2314, 0, 0.1672]], "relaxed_in": "r²SCAN+U (U = 1.7 eV on Mn)", "starting_structure": "a calculated one from the Materials Project"}, "values": {"electron_mass_mₑ": 1.3, "electron_masses_by_direction_mₑ": {"along b": 0.67, "along a": 1.5, "along c": 11}, "electron_density_of_states_mass_mₑ": 1.5, "effective_density_of_conduction_states_at_300_K_per_cm3": 4.5e+19, "conduction_bottom_at": "near k = (0.1, 0, −0.08)", "distance_to_the_next_conduction_band_of_its_spin_eV": 0.48, "distance_to_the_conduction_bottom_of_the_other_spin_eV": 1.45, "hole_mass_mₑ": 3.5, "hole_masses_by_direction_mₑ": {"along a": 1.9, "along b": 4.4, "along c": 13}, "hole_density_of_states_mass_mₑ": 5.1, "effective_density_of_valence_states_at_300_K_per_cm3": 2.9e+20, "valence_top_at": "near k = (0, 0.52, 0)", "distance_to_the_next_valence_band_of_its_spin_eV": 0.01, "distance_to_the_valence_top_of_the_other_spin_eV": 0.04}, "ground_state": {"method": "r²SCAN+U", "program": "dft", "energy_above_hull_meV_per_atom": 40, "magnetic_order": "ferrimagnetic"}, "notes_on_the_results": {"notes": ["HSE06 puts the conduction bottom at Γ, so the electrons' masses may differ from these.", "HSE06 puts the valence top near k = (0, 0.51, 0.23), so the holes' masses may differ from these.", "The gap of these bands, 0.60 eV, is well under HSE06's, 1.88, but HSE06 can overstate the gaps of such compounds, so either may be the nearer."], "on_the_method": {"known_error": "We have no test on magnets or on bands as narrow as its holes', whose masses depend strongly on the functional and the U, and whose real carriers often hop as small polarons."}}, "run_times": {"this_property": ["r²SCAN+U single point with band energies, 6 runs (18 atoms, 240 k-points, spin-polarised): from 24 s (bands at 86 k-points) to 3.0 min (bands at 320 k-points) on 16 vCPUs (Intel Xeon), summing to 7.2 min.", "BoltzTraP2, band interpolation and Boltzmann transport (18 atoms, 10 bands, 592 irreducible k-points): 12 s on 4 vCPUs (AMD EPYC).", "Together these used 1.9 vCPU-hours."]}}